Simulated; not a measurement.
{"step": "N2H4* + O* → NH2NH* + OH*", "face": "Ru(0001)", "about": "Part of a network of reactions for the thermal atomic layer deposition of Ru on itself. The slab was cut from the crystal at rev-vdW-DF2's lattice (a = 2.711, c = 4.276 Å), and is 6.4 Å thick, with its lowest 50% of atoms held. In rev-vdW-DF2's tests of this slab with Cl, CO and an adatom, a finer k-mesh than the energies' moved an energy of adsorption by up to 0.01 eV (0.5%), a wider cell (where the site was the same) by 0.01 eV (0.6%), and more held layers by 0.07 eV (3.3%), where the percentages are of those energies' mean size.", "method": "Plane-wave PAW DFT in our DFT code. rev-vdW-DF2 made the structures and vibrations, from starts that learned potentials proposed, and r²SCAN+rVV10, optB88-vdW and RPBE are single points on those structures. optB88-vdW is close kin to rev-vdW-DF2, so their agreement shows little, and RPBE has no dispersion, so it binds large fragments too weakly. A star marks what is adsorbed. Each fragment is alone in its cell on a clean face, where a film that grows is crowded and rough. Energies are electronic, with no zero-point energy unless they say so. The slab is Ru64, with its lowest 32 atoms held, in a cell of 1.02 nm² by 22.5 Å, with a dipole correction. Its k-mesh is 2×2 shifted for structures and 3×3 shifted for energies, which are extrapolated from a Gaussian smearing of 0.2 eV. Each energy had a search for lower electronic states. rev-vdW-DF2's also tested for a magnet, and the other methods have spin only where it found one. Wavenumbers are with the slab held still, so by the reduced mass the stretch of a bond to one of its atoms is too low, by up to about half where that atom is much the lighter. Reactants and products are each at their lowest found, and apart, from runs that aren't among those timed here. Atoms count as bonded within 1.22 times the sum of their covalent radii plus 0.1 Å, and hollows of different stacking aren't told apart.", "search": "The learned potential PET-MAD began 18 scans and 40 guesses with the bonds half made, and refined the lowest, which it also tried at 24 other places. Another learned potential climbed from 32 copies of the lowest tops. DFT tried 1 of the lowest paths, and a lower one may exist. Moves between sites and conformers are taken to be faster than the step. One calculator jumped between all these structures, which is the likely cause of any warning on its trajectory's energy.", "known_errors": ["Against 15 barriers of small molecules on Ru, Rh, Ir and NiAl, derived from measurements (three are those of functionals that match molecular beams, one of them RPBE), the mean absolute error was 0.41 eV (46% of the mean size) in rev-vdW-DF2, 0.50 (55%) in r²SCAN+rVV10, 0.35 (39%) in optB88-vdW and 0.16 (18%) in RPBE. On average rev-vdW-DF2 put the 7 from the gas 0.56 eV (77%) too low, the 5 splittings on the surface 0.29 eV (31%) too low and the 3 recombinations 0.28 eV (22%) too high. In rev-vdW-DF2, 29 differences between them of over 0.2 eV (0.87 on average) were 58% off, and 86% had the right sign. So rev-vdW-DF2 missed our pass mark (0.2 eV and 25%, with differences under 50% off and 85% right in sign). RPBE met it. Trends between faces are barely tested. No measured case had a halogen, a precursor or a large ligand, or was on Mo or a silicide.", "A random 162 steps were searched again on PET-MAD alone, about three times as hard and from another seed. In rev-vdW-DF2 its top was over 0.1 eV lower (about 14% of a typical barrier) in 24, and that much higher in 11. Only 10 of the lower ones were converged saddles that lead to the products, and those were at most 0.5 eV lower.", "As a test of the program alone, VASP made r²SCAN+rVV10 single points on the same structures for 1099 steps of smaller fragments without spin. Its barriers differed from our DFT code's by a mean 0.004 eV (0.6% of their mean size), and by at most 0.03."], "outcome": "The top is a saddle that was converged on DFT's forces, with a negative curvature along its mode. DFT relaxations from its two sides gave the structures before and after it. Those could stop at 0.05 eV/Å, so either may be a shelf and no true minimum.", "top_above_the_reactants_eV": {"rev-vdW-DF2": 0.58, "r²SCAN+rVV10": 0.66, "optB88-vdW": 0.59, "RPBE": 0.56, "range": "0.10 eV, 17% of their mean size (0.08 eV without RPBE)"}, "reaction_energy_eV": {"rev-vdW-DF2": -0.01, "r²SCAN+rVV10": 0.0, "optB88-vdW": 0.01, "RPBE": 0.06, "range": "0.07 eV, of values near zero (0.02 eV without RPBE)", "signs": "too near zero to tell"}, "rates": {"about": "By transition-state theory, at kT/h over the highest in free energy of the top and the two sides, with no tunnelling, diffusion or count of equivalent paths. Where two fragments meet, a constant is per site, and is to be multiplied by both coverages. The adsorbate's atoms vibrate harmonically on a rigid slab, with imaginary modes and those under 50 cm⁻¹ raised to that, which understates the entropy of what is loosely bound.", "°C": [200, 300, 400], "forward": {"rev-vdW-DF2_zero_point_change_to_the_top_eV": -0.14, "rev-vdW-DF2_prefactor_over_the_top_at_300_°C_per_s": "3.3e+12", "log10_rate_constant_per_s": {"rev-vdW-DF2": [7.9, 8.7, 9.3], "r²SCAN+rVV10": [7.0, 8.0, 8.7], "optB88-vdW": [7.8, 8.6, 9.2], "RPBE": [8.1, 8.9, 9.4], "range": [1.1, 0.9, 0.7], "range_without_RPBE": [0.9, 0.7, 0.6]}}, "backward": {"rev-vdW-DF2_zero_point_change_to_the_top_eV": -0.09, "rev-vdW-DF2_prefactor_over_the_top_at_300_°C_per_s": "5.4e+12", "log10_rate_constant_per_s": {"rev-vdW-DF2": [7.5, 8.4, 9.0], "r²SCAN+rVV10": [6.6, 7.7, 8.5], "optB88-vdW": [7.6, 8.5, 9.1], "RPBE": [8.4, 9.1, 9.7], "range": [1.8, 1.4, 1.2], "range_without_RPBE": [1.0, 0.8, 0.6]}}}, "in_rev-vdW-DF2": {"apart": {"N2H4*": "N to 1 Ru (×2)", "O*": "O to 3 Ru", "NH2NH*": "N to 2 Ru; N to 1 Ru", "OH*": "O to 3 Ru"}, "along_the_path": {"before": {"eV_against_the_top_on_the_structures_mesh": -0.45, "parting_N1–H2_Å": 1.04, "forming_H2–O7_Å": 2.04, "bonded": "N to 1 Ru (×2); O to 3 Ru"}, "top": {"eV_against_the_top_on_the_structures_mesh": 0.0, "parting_N1–H2_Å": 1.37, "forming_H2–O7_Å": 1.17, "bonded": "N to 1 Ru (×2); O to 2 Ru"}, "after": {"eV_against_the_top_on_the_structures_mesh": -0.05, "parting_N1–H2_Å": 1.73, "forming_H2–O7_Å": 1.02, "bonded": "N to 1 Ru (×2); O to 2 Ru"}}, "at_the_top": {"bonds_to_the_slab_Å": {"N1–Ru(s)": [2.11], "N4–Ru(s)": [2.2], "O7–Ru(s)": [2.08, 2.08]}, "own_bonds_Å": {"N1–H3": 1.03, "N1–N4": 1.46, "N4–H5": 1.03, "N4–H6": 1.03, "H2–O7": 1.17}, "bader_charge_e": -0.73, "bader_charges_e": {"N1": -0.72, "H2": 0.55, "H3": 0.36, "N4": -0.69, "H5": 0.38, "H6": 0.38, "O7": -1.0}, "work_function_eV": {"clean": 5.3, "with_it": 4.38}, "d_band_centre_of_the_bonded_atoms_when_clean_eV": -1.46, "largest_move_of_a_slab_atom_Å": 0.08, "wavenumbers_cm-1": "887i 142 183 215 275 370 467 490 539 615 701 880 1061 1162 1299 1338 1426 1549 3281 3350 3368", "structure_Å": "N1 0.00 0.00 2.05; H2 -1.00 0.94 2.04; H3 0.75 0.11 2.75; N4 -0.55 -1.35 2.13; H5 -1.41 -1.36 2.68; H6 0.13 -2.00 2.56; O7 -1.83 1.63 1.60; Ru(s) 0.53 0.29 0.03; Ru(s) -0.83 -2.00 0.05; Ru(s) -2.25 0.39 -0.02; Ru(s) -0.88 2.64 0.05"}}, "run_times": ["a search for a fragment's poses with the learned potential PET-MAD (70 atoms): 143 s on 16 vCPUs (AMD EPYC).", "a search for a step's saddles with the learned potential PET-MAD (71 atoms): 971 s on 16 vCPUs (AMD EPYC).", "rev-vdW-DF2 search for a saddle and its ends in our DFT code, with the learned potential PET-MAD choosing the steps (71 atoms): 299 s on 16 vCPUs (AMD EPYC).", "rev-vdW-DF2 relaxation of a slab in our DFT code (64 atoms): 29 s on 16 vCPUs (AMD EPYC).", "rev-vdW-DF2 single point on a slab in our DFT code, with a search for lower electronic states, 3 runs (64 to 71 atoms): 16 to 369 s each on 16 vCPUs (AMD EPYC).", "r²SCAN+rVV10 single point on a slab in our DFT code, with a search for lower electronic states, 2 runs (64 to 71 atoms): 130 to 134 s each on 16 vCPUs (AMD EPYC).", "optB88-vdW single point on a slab in our DFT code, with a search for lower electronic states, 2 runs (64 to 71 atoms): 32 to 50 s each on 16 vCPUs (AMD EPYC).", "RPBE single point on a slab in our DFT code, with a search for lower electronic states, 2 runs (64 to 71 atoms): 24 to 42 s each on 16 vCPUs (AMD EPYC).", "searches for saddles and their ends with a learned potential, and not DFT (71 atoms): 27 s on one shared H100.", "rev-vdW-DF2 force constants of an adsorbate by finite differences in our DFT code, 2 runs (71 atoms): 280 to 413 s each on 16 vCPUs (AMD EPYC)."]}